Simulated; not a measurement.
{"property": "migration barrier, by several methods", "host": "Ga2O3", "host_structure": "β-phase", "defect": "interstitial Mo", "charge": 4, "unpaired_electrons": 2, "definition": "The highest point of the lowest path that was found on which the guest can travel without end in at least one direction, counted from the defect's lowest form (a form is a relaxed local minimum), at a fixed charge and spin. As for diffusion in equilibrium, the path needn't pass through that form, though a guest that starts there has to get out of it first. The guest may take a host atom's site while that atom stays beside it (within 3.3 Å for the lowest form, unless the path has a lower one, and about 4.5 Å on the way, or 0.3 Å more in the larger cell). It leaves out the energy to form the defect, and any trapping at others. That path is r²SCAN's, for travel along [0 0 1]. A rough first look in r²SCAN tried the charges +6, +5, +4, +3 and +2. This one was taken as the lowest of those over part of the gap. It needn't be the stable one at a given Fermi level.", "in_every_method": "The structures are r²SCAN's, in fixed supercells on the host's r²SCAN lattice, and the other methods' values are at those. A method shares the doubts of those that it builds on. There is no zero-point, thermal or spin–orbit term, and the two functionals have no added dispersion term. The number of unpaired electrons is held. A charged cell has a uniform background, and no correction, which would nearly cancel in a barrier.", "check_against_measurements": "The only measured barriers of interstitials in oxides were of H, Li and He in TiO₂, SnO₂ and In₂O₃. The methods agreed far better with each other than with those. The search can miss a lower form or path, which no later method would mend, and a measured barrier can include trapping or be along a harder direction.", "methods": [{"method": "r²SCAN", "program": "dft", "how": "Plane-wave PAW DFT, on the host's r²SCAN lattice, with the supercell fixed and all atoms free. Forms were relaxed from many starts and joined by climbing-image elastic bands, in r²SCAN at 420 eV, in 90 sites with one mean-value k-point. The search then went on from its low forms and hops in 240 sites with one mean-value k-point. In all it took 243 relaxations and 231 bands in r²SCAN. r²SCAN's barrier is from single points on the deciding structures, at 520 eV with 2×2×2 k-points. Those runs were made earlier, and aren't among the times below.", "known_error": "It missed 5 measured barriers in oxides by 0.42 eV on average (at worst 1.16 too low).", "doubts": ["Some of these results are doubtful; see the notes after them."], "barrier_eV": 1.3, "notes_on_the_results": {"doubts": ["r²SCAN's barrier changed by +0.31 eV from the smaller supercell to the larger, so it may not be converged in the cell's size.", "In r²SCAN a form with the displaced host atom further from the guest, or the host further rearranged, lies up to 0.3 eV below the lowest compact form. It isn't the zero here, so the barrier may be too low by that much, or the defect may break up before it travels."]}}, {"method": "HSE06", "program": "dft", "how": "r²SCAN's value, plus the change from r²SCAN to HSE06 in self-consistent single points, in 90 sites at 520 eV with one mean-value k-point.", "known_error": "It missed 5 measured barriers in oxides by 0.44 eV on average (at worst 1.17 too low).", "doubts": ["Some of these results are doubtful; see the notes after them."], "barrier_eV": 1.36, "notes_on_the_results": {"doubts": ["r²SCAN's value in the smaller cell, where this and the later corrections are taken, differs from the larger cell's by 0.32 eV."]}}, {"method": "RPA+ on r²SCAN's orbitals", "program": "dft", "how": "r²SCAN's value, plus the change from r²SCAN to exact exchange with random-phase correlation and a local short-range correction, evaluated once on r²SCAN's orbitals. That is for the whole cell of 90 sites at 500 eV, without the cores' correlation, at the one k-point (½, ½, 0).", "known_error": "It missed 5 measured barriers in oxides by 0.47 eV on average (at worst 1.16 too low). Another k-point moved its change by up to 0.24 eV in a test with a small gap, and by 0.03 or less in four others.", "barrier_eV": 1.36, "each_run_with_its_scf": ["35.8 minutes on 32 vCPUs, with 29 GiB", "35.0 minutes on 32 vCPUs, with 29 GiB"]}, {"method": "RPA+ on HSE06's orbitals", "program": "dft", "how": "HSE06's value, plus the change from HSE06 to exact exchange with random-phase correlation and a local short-range correction, evaluated once on HSE06's orbitals. That is for the whole cell of 90 sites at 500 eV, without the cores' correlation, at the one k-point (½, ½, 0).", "known_error": "It missed 5 measured barriers in oxides by 0.47 eV on average (at worst 1.16 too low). Other k-points moved its change by up to 0.05 eV in five hops in Si and Ge.", "barrier_eV": 1.37, "each_run_with_its_scf": ["56.4 minutes on 60 vCPUs, with 43 GiB", "48.0 minutes on 60 vCPUs, with 43 GiB"]}, {"method": "CCSD(T) embedded in RPA+", "program": "dft", "how": "The value in RPA+ on HSE06's orbitals, plus the change when coupled cluster with singles, doubles and perturbative triples replaces it for a region around the defect, in the same cell and at the same k-point. It keeps about 8 to 11 virtual natural orbitals for each occupied one, with an MP2 correction for more. The rest of the crystal stays in RPA+.", "known_error": "It missed 5 measured barriers in oxides by 0.46 eV on average (at worst 1.13 too low). A larger region or more virtual orbitals moved it by up to 0.03 eV in five simple closed-shell hops.", "why_null": "It wasn't run, since a region of whole shells, with all the nearest neighbours of the atoms that change, would have over about 33 occupied orbitals, the limit that was set for these machines' memory.", "barrier_eV": null}], "structures": {"about": "r²SCAN's places in the smaller cell, in Å, of the atoms near the change, at the minimum and then at the saddle, where like atoms are paired by nearness. The saddle needn't lie beside the minimum, so the arrows needn't show a single hop, and an atom's periodic image may be nearer to the guest than the place that is shown.", "unit_cell_ang": [[12.255, 0.0, 0.0], [0.0, 3.039, 0.0], [-1.386, 0.0, 5.64]], "supercell_ang": [[0.0, -9.117, 0.0], [7.513, -4.558, -5.64], [10.869, 0.0, 5.64]], "atoms": ["Mo 0.00 0.00 0.00 → 0.25 0.00 -2.12", "Ga 2.10 0.00 2.18 → 0.69 0.00 1.67", "Ga -4.25 0.00 -0.77 → -4.84 0.00 -0.17", "O 1.07 0.00 3.57 → 1.21 0.00 3.44", "O -5.93 0.00 -1.45 → -5.96 0.00 -1.54", "O -0.35 -1.47 1.31 → -0.29 -1.53 1.44", "O -0.35 1.46 1.31 → -0.29 1.53 1.44", "O -4.14 -1.53 0.36 → -4.20 -1.61 0.46", "O -4.14 1.52 0.37 → -4.20 1.60 0.46", "O 2.04 0.00 0.33 → 2.03 0.00 0.36", "O 0.35 1.47 -1.31 → 0.37 1.64 -1.19", "O 0.35 -1.47 -1.31 → 0.38 -1.64 -1.19", "O 3.45 -1.38 2.21 → 3.54 -1.54 2.15", "O 3.45 1.38 2.21 → 3.54 1.53 2.15", "O -1.07 0.00 -3.57 → -1.27 0.00 -3.35", "O -6.44 0.00 1.32 → -6.23 0.00 1.28", "O 2.62 0.00 -2.20 → 2.29 0.00 -2.21", "O -2.04 0.00 -0.33 → -1.93 0.00 -0.33", "O -3.46 -1.38 -2.21 → -3.54 -1.55 -2.31", "O -3.46 1.38 -2.21 → -3.54 1.55 -2.31", "O 1.11 1.51 -4.29 → 1.00 1.42 -4.03", "O 1.11 -1.51 -4.29 → 1.00 -1.42 -4.03", "Ga 4.25 0.00 0.77 → 3.94 0.00 1.05", "Ga -2.11 0.00 -2.17 → -2.64 0.00 -1.99", "Ga -5.49 -1.52 1.69 → -5.48 -1.63 1.89", "Ga -5.49 1.52 1.69 → -5.47 1.63 1.89", "Ga 2.10 0.00 -3.96 → 2.21 0.00 -4.11", "Ga 2.29 1.57 -1.15 → 2.30 1.62 -0.84", "Ga 2.29 -1.57 -1.15 → 2.30 -1.62 -0.84", "Ga -2.29 1.57 1.15 → -2.16 1.51 1.05", "Ga -2.29 -1.57 1.15 → -2.16 -1.51 1.05", "Ga 0.66 -3.00 1.64 → 0.70 -3.05 1.72", "Ga 0.67 3.00 1.64 → 0.70 3.05 1.72", "Ga -6.87 -1.57 -1.63 → -6.93 -1.58 -1.74", "Ga -6.87 1.56 -1.63 → -6.93 1.58 -1.74", "Ga -3.89 -3.08 -1.02 → -3.92 -3.04 -1.09", "Ga -3.89 3.07 -1.02 → -3.92 3.04 -1.10", "Ga 0.76 -1.54 4.66 → 0.78 -1.50 4.56", "Ga 0.76 1.54 4.66 → 0.77 1.50 4.56", "Ga -0.76 -1.54 -4.66 → -0.86 -1.59 -4.71", "Ga -0.76 1.54 -4.66 → -0.86 1.59 -4.71", "O -2.63 0.00 2.20 → -2.60 0.00 2.18", "Ga -0.67 -3.00 -1.64 → -0.73 -3.07 -1.63", "Ga -0.67 3.00 -1.64 → -0.73 3.07 -1.63"]}, "run_times": ["r²SCAN single point, in the DFT code, 2 runs (91 atoms): 17 to 18 s each on 16 vCPUs (AMD EPYC).", "HSE06 single point, in the DFT code, 2 runs (91 atoms): 124 to 141 s each on 16 vCPUs (AMD EPYC).", "RPA+ single point on r²SCAN's orbitals, in the DFT code, 2 runs (91 atoms): 2,105 to 2,148 s each on 32 vCPUs (AMD EPYC).", "RPA+ single point on HSE06's orbitals, in the DFT code, 2 runs (91 atoms): 2,878 to 3,385 s each on 60 vCPUs (Intel Xeon)."]}